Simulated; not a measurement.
{"formula": "Bi2S3", "space_group": "Pnma", "property": "the optical frequencies, with the atoms that move in each", "method": {"name": "lattice dynamics at Γ, starting from the crystal as relaxed in r²SCAN+rVV10", "program": "our DFT code", "run_in": "r²SCAN+rVV10", "as_run": ["Our DFT code calculated the vibrations at Γ from displacements in r²SCAN+rVV10, for the relaxed crystal."], "in_general": "The harmonic frequencies at the zone centre of the primitive cell are calculated in the ground state's own method and magnetic order, for a metal or an insulator. They leave out the longitudinal shift, anharmonicity and the rest of the zone, so they can't show that a crystal is stable. Against 15 or more crystals' measurements, r²SCAN's and HSE06's highest frequency was typically 2 or 3% off, more if soft. Our DFT code gives the force constants, or VASP the forces on displaced atoms, from which our own scripts take them. The scripts impose the crystal's symmetry and the acoustic sum rule, and find the modes."}, "notes": ["Our DFT code calculated the vibrations at Γ from displacements in r²SCAN+rVV10, for the relaxed crystal."], "caution": "Some of these results are doubtful; see the notes after them.", "values": {"lowest_optical_vibration_at_Γ_in_cm⁻¹": 19, "highest_vibration_at_Γ_without_the_longitudinal_shift_in_cm⁻¹": 305}, "structure": {"cell": {"a": 11.361, "b": 3.987, "c": 11.076}, "sites": [["Bi", "4c", 0.0132, 0.25, 0.1742], ["Bi", "4c", 0.3393, 0.25, 0.9672], ["S", "4c", 0.0491, 0.25, 0.6286], ["S", "4c", 0.2141, 0.25, 0.3067], ["S", "4c", 0.3784, 0.25, 0.5573]], "relaxed_in": "r²SCAN+rVV10", "starting_structure": "a measured one from the Crystallography Open Database"}, "notes_on_the_results": {"notes": ["Optical vibrations at Γ in cm⁻¹, each with the element that has the largest share of its kinetic energy: 19 (86% Bi), 29 (93% Bi), 33 (98% Bi), 34 (94% Bi), 36 (97% Bi), 42 (96% Bi), 45 (90% Bi), 46 (95% Bi), 46 (95% Bi), 51 (96% Bi), 52 (96% Bi), 56 (81% Bi), 59 (93% Bi), 61 (87% Bi), 75 (92% Bi), 77 (79% Bi), 79 (76% Bi), 84 (88% Bi), 88 (93% Bi), 100 (93% Bi), 105 (81% S), 107 (91% Bi), 116 (69% S), 120 (87% S), 134 (85% S), 173 (99% S), 180 (98% S), 181 (96% S), 182 (99% S), 190 (89% S), 190 (82% S), 192 (96% S), 193 (95% S), 200 (96% S), 205 (96% S), 205 (96% S), 210 (96% S), 217 (99% S), 217 (99% S), 222 (92% S), 222 (90% S), 226 (96% S), 230 (99% S), 231 (98% S), 242 (98% S), 244 (94% S), 244 (95% S), 246 (91% S), 261 (95% S), 267 (96% S), 273 (92% S), 273 (95% S), 280 (95% S), 281 (89% S), 287 (94% S), 290 (93% S), 305 (91% S). In a polar crystal these are the transverse frequencies.", "The lowest frequency is too near zero to tell whether the crystal would distort, since for such a vibration a real one under 20 cm⁻¹ can't be told from an imaginary one.", "Each element's frequency in cm⁻¹, if one of its atoms moved in every primitive cell, all in step, with the other atoms held, as a root mean square over sites and directions: Bi 87 and S 217. That leaves out the forces between an atom and its own copies, the nearest 4.0 Å away, so an atom that moved alone could be far faster. The root mean square of all the frequencies at Γ, with the three acoustic ones as zero, is 177 cm⁻¹."], "on_the_method": {"caveats": ["The lowest frequency is too near zero to tell whether the crystal would distort, since for such a vibration a real one under 20 cm⁻¹ can't be told from an imaginary one."]}}, "run_times": {"this_calculation": ["Our DFT code, r²SCAN+rVV10 finite-difference Γ-point phonons with their ground state (20 atoms, 32 k-points): 9.4 min on 16 vCPUs (Intel Xeon)."]}}